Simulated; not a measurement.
{"formula": "Mg14AlBi", "space_group": "Amm2", "property": "optical response and colour of a metal", "method": {"name": "r²SCAN", "program": "dft", "known_error": "In our tests on 21 metals, its reflectance near 633 nm missed the measured one by 4 percentage points in the median, but by 19 to 28 in copper, TiN and AuAl₂, and in an earlier test by 38 in VN."}, "notes": ["The spectrum is that of independent particles, without local fields or spin–orbit coupling. The free electrons' damping isn't calculated, but taken as 0.1 eV. The transitions between bands are smeared by 0.1 eV, and their lifetimes, which would smooth peaks and dips, are left out.", "A reflectance is a flat surface's at normal incidence, and the colour is that of its mirror reflection in daylight. They and ε are means over polarisations. The film is free-standing and has that mean ε, and the sunlight is AM1.5G. The sphere is far smaller than the wavelength, and a value for a range is a mean over photon energy.", "The lowest plasmon is taken as the first energy at which ε₁ rises through zero with an ε₂ under 2, or under 5 if that zero is sharp. The strongest peak of energy loss can lie far higher. Over 8 eV ε₁ often grazes zero, so the plasmon can be many eV wide, and another zero could have counted. Its energy hasn't been tested against measurement."], "caution": "The crystal's structure or ground state is in some doubt; see the notes after the results.", "structure": {"cell": {"a": 10.32, "b": 6.408, "c": 10.962}, "sites": [["Mg", "2a", 0, 0, 0], ["Mg", "2a", 0, 0, 0.4991], ["Mg", "4c", 0.245, 0, 0.6699], ["Mg", "4c", 0.2535, 0, 0.167], ["Mg", "4d", 0, 0.2487, 0.2505], ["Mg", "4e", 0.5, 0.2494, 0.7514], ["Mg", "8f", 0.2512, 0.2443, 0.9177], ["Al", "2b", 0.5, 0, 0.0042], ["Bi", "2b", 0.5, 0, 0.5035]], "relaxed_in": "r²SCAN", "starting_structure": "a calculated one from the Alexandria database"}, "values": {"unscreened_plasma_energy_of_free_electrons_eV": 5.1, "least_unscreened_plasma_energy_over_polarisations_eV": 4.99, "polarisation_of_plasmon_and_onset": "none, as they are those of the mean ε", "lowest_plasmon_eV": 11.49, "interband_onset_eV": null, "reflectance_percent": {"450 nm": 87, "550 nm": 86, "633 nm": 87, "650 nm": 87}, "permittivity_at_633_nm": {"ε1": -31, "ε2": 14}, "interband_ε2": {"0.5 eV": 198, "0.75 eV": 119, "1 eV": 81, "1.25 eV": 45, "1.5 eV": 27, "2 eV": 13, "3 eV": 4.1, "5 eV": 0.91}, "plasmonic_quality_−ε1/ε2_at_633_nm": 2.1, "colour_CIELAB": {"L*": 95, "a*": 0, "b*": 0, "C*": 0}, "sunlight_absorbed_by_an_opaque_piece_percent": 13, "daylight_through_a_10_nm_film_percent": 20, "width_of_hyperbolic_range_eV": 0.0, "absorption_of_a_small_sphere_in_water_um2_per_um3": {"400 to 700 nm": 6.0, "700 to 1350 nm": 1.3}, "mean_interband_ε2_from_800_to_2500_nm": 85}, "ground_state": {"method": "r²SCAN", "program": "dft", "energy_above_hull_meV_per_atom": 60, "magnetic_order": "none"}, "notes_on_the_results": {"notes": ["The free electrons' plasma energy is 5.10 eV (5.2 along a, 5.1 along b and 5.0 along c). With the transitions between bands, the lowest plasmon lies at 11.49 eV, where the mean ε₁ rises through zero and ε₂, with the free electrons' part, is 0.08.", "The mean ε₂ of the transitions between bands is already over 1 at 0.3 eV, the lowest energy that is looked at, so no onset is given. A clear window, in which it stays under 1 just above the plasmon, is looked for only where the plasmon lies under 5 eV.", "The absorption of a small sphere of it in water has no strong, clear peak between 0.5 and 5 eV, but rises to 252 μm² per μm³ by 5 eV. The sphere's plasmon needs ε₁ near −3.5 and a small ε₂.", "The remaining notes are on the crystal's structure and ground state.", "Another structure of this formula, one from the Materials Project in space group P-6m2, lies 14 meV per atom below the crystal."]}, "run_times": {"this_property": ["r²SCAN single point with independent-particle optics (16 atoms, 180 k-points, 186 bands, k·p interpolation between the k-points): 84 s on 16 vCPUs (AMD EPYC)."]}}